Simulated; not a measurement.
{"property": "migration barrier of a dopant or an impurity", "host": "GaSb", "host_structure": "zinc-blende", "guest": "Li", "defect": "interstitial Li", "charge": 1, "unpaired_electrons": 0, "choice_of_charge": "Only this charge was tried. It needn't be the stable one at a given Fermi level.", "definition": "The highest point of the lowest path that was found on which the guest can travel without end in at least one direction, counted from the defect's lowest form (a form is a relaxed local minimum), at a fixed charge and spin. As for diffusion in equilibrium, the path needn't pass through that form, though a guest that starts there has to get out of it first. The guest may take a host atom's site while that atom stays beside it (within 3.3 Å for the lowest form, unless the path has a lower one, and about 4.7 Å on the way, or 0.3 Å more in the larger cell). It leaves out the energy to form the defect, and any trapping at others.", "method": "Plane-wave PAW DFT in our DFT code, on the host's r²SCAN lattice, with the supercell fixed and all atoms free. Forms were relaxed from many starts and joined by climbing-image elastic bands, in r²SCAN at 420 eV, in 64 sites with 2×2×2 k-points. The search then went on from its low forms and hops in 128 sites with one mean-value k-point. In all it took 46 relaxations and 10 bands in r²SCAN. r²SCAN's barrier is from single points on the deciding structures, at 520 eV with 2×2×2 k-points. HSE06's adds to each of those the change from r²SCAN to HSE06 in the 64-site cell, where both relaxed the forms and the bands. HSE06 had no search of its own. The barrier has no spin polarisation. Single points at 420 eV, with the searches' k-points, then tested the lowest form and the highest saddle against r²SCAN's triplet and, if that lay under 2.5 eV above, against a start with opposite spins. Warnings about magnetism can come from those. A charged cell has a uniform background, and no correction, which would nearly cancel in a barrier. There is no zero-point, thermal, spin–orbit or added dispersion term.", "known_errors": "Against measured barriers of interstitials, r²SCAN missed 13 in covalent semiconductors, mostly silicon, by 0.11 eV on average (at worst 0.75 too low); 5 of H, Li and He in TiO₂, SnO₂ and In₂O₃ by 0.42 eV on average (at worst 1.15 too low); and 10 loosely measured ones, most in nitrides, by 0.43 eV on average (at worst 1.15 too low). HSE06 did about as well. None was of a halogen or in HfO₂, ZrO₂ or Al₂O₃, and a measured barrier can include trapping or be along a harder direction. The search can miss a lower form or path. A second one, with other random starts and twice the effort, moved 3 of 97 barriers by over 0.1 eV. VASP, on the same structures, came within 0.02 eV of 18 r²SCAN barriers of closed-shell defects in hosts with a gap, on average, and 0.11 at worst.", "migration_barrier_eV": {"r2SCAN": 0.4, "HSE06": 0.4}, "r2SCAN_barrier_is_for_travel": "in all three dimensions", "directions": {"about": "These are r²SCAN's as relaxed, and those by extent count from form A. Directions and planes are in the conventional cell, and stand for their equivalents, which together may span more dimensions than one path does. All but the lowest had a lighter search, and so are upper bounds.", "r2SCAN_barriers_by_extent_of_travel_eV": {"in all three dimensions": 0.39}}, "path": {"about": "Structures and energies here are r²SCAN's as relaxed, before the final single points, and energies count from form A. A letter stands for all of a form's copies by symmetry, and a hop may be taken either way. Up to five of the lowest forms are listed, with those on the path. Other atoms than those named may lie well off their sites.", "forms": {"A": {"r2SCAN_energy_eV": 0.0, "is": "Li between the sites. Nearest to the guest are 4 Ga at 2.74 to 2.75 Å and 6 Sb at 3.08 to 3.09 Å."}, "B": {"r2SCAN_energy_eV": 0.11, "is": "Li between the sites. Nearest to the guest are 4 Sb at 2.72 to 2.75 Å and 6 Ga at 3.07 to 3.11 Å."}}, "hops": [{"hop": 1, "between": ["A", "B"], "largest_moves": "Li by 2.6 Å", "r2SCAN_energies_along_it_eV": [0.0, 0.13, 0.39, 0.39, 0.19, 0.11], "is_the_highest": true}], "a_sequence_of_hops_that_repeats": [1, 1], "at_the_highest_saddle": "Nearest to the guest are 3 Sb at 2.62 to 2.63 Å and 3 Ga at 2.66 Å."}, "r2SCAN_as_relaxed_by_sites_in_the_supercell_eV": {"64": 0.4, "128": 0.39, "64, for the larger cell's form and saddle": 0.4}, "structures": {"about": "The cells are the host's r²SCAN ones. The atoms are those within 4.5 Å of the guest, in Å from it, as r²SCAN relaxed them. The saddle needn't lie beside the lowest form.", "space_group": "F-43m (216)", "conventional_cell_ang": [[6.132, 0.0, 0.0], [0.0, 6.132, 0.0], [0.0, 0.0, 6.132]], "supercell_ang": [[0.0, 12.265, 12.265], [12.265, 0.0, 12.265], [12.265, 12.265, 0.0]], "lowest_form": ["Li 0.00 0.00 0.00", "Ga -1.58 1.58 1.58", "Ga -1.58 -1.58 -1.58", "Ga 1.59 -1.59 1.58", "Ga 1.59 1.59 -1.59", "Sb -3.08 0.00 0.00", "Sb 0.01 0.00 3.08", "Sb 0.01 -3.08 0.00", "Sb 0.01 3.08 0.00", "Sb 0.01 0.00 -3.08", "Sb 3.09 0.00 0.00"], "highest_saddle": ["Li 0.00 0.00 0.00", "Sb 0.88 -2.31 -0.88", "Sb 0.88 0.88 2.31", "Sb -2.32 0.88 -0.88", "Ga -0.74 -0.73 -2.45", "Ga -0.74 2.45 0.73", "Ga 2.45 -0.74 0.74", "Sb -2.21 -2.21 2.21", "Ga -0.70 -3.78 0.70", "Ga -0.70 -0.70 3.78", "Ga -3.79 -0.70 0.70", "Sb 3.91 0.83 -0.83", "Sb 0.83 0.84 -3.91", "Sb 0.83 3.91 -0.84", "Ga 2.36 2.36 -2.36"]}, "warnings_in_any_run_including_those_set_aside": {"cutoff_below_recommended": "The cutoff of 420 eV is below the recommended 500 eV.", "neb_end_point": "The first end point is at least 0.106 eV higher than another geometry on the same side of the energy maximum, so the barrier from this end point is underestimated.", "lost_moment": "An atom or the cell lost its initial magnetic moment."}, "run_times": ["a first look at one charge, with several r²SCAN relaxations side by side, in our DFT code (65 atoms): 786 s on 16 vCPUs (AMD EPYC).", "a stretch of the search, which is many r²SCAN relaxations and elastic bands, in our DFT code, 2 runs (65 to 129 atoms): 956 to 4,560 s each on 16 vCPUs (AMD EPYC).", "r²SCAN single point, in our DFT code, 2 runs (65 atoms): 84 to 89 s each on 16 vCPUs (AMD EPYC).", "r²SCAN single point, at the higher cutoff and on the finer mesh, in our DFT code, 3 runs (129 atoms): 207 to 245 s each on 16 vCPUs (AMD EPYC).", "relaxations in r²SCAN and then in HSE06, in our DFT code, 2 runs (65 atoms): 340 to 428 s each on 16 vCPUs (AMD EPYC).", "elastic bands in r²SCAN and then in HSE06, with their ends' relaxations, in our DFT code (65 atoms): 578 s on 32 vCPUs (AMD EPYC).", "HSE06 single point, in our DFT code (65 atoms): 287 s on 16 vCPUs (AMD EPYC).", "r²SCAN single points that test a closed shell against spin-polarised states, in our DFT code (129 atoms): 432 s on 16 vCPUs (AMD EPYC).", "r²SCAN and HSE06 single points that test a closed shell against spin-polarised states, in our DFT code, 2 runs (65 atoms): 1,979 to 2,174 s each on 16 vCPUs (AMD EPYC)."]}